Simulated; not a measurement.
{"formula": "YVO4", "space_group": "I4_1/a", "property": "point defect", "of": {"defect": "interstitial H"}, "method": {"name": "DD-RSH-CAM supercell at one k-point, with the atoms held where r²SCAN left them after a search in PBEsol, and corrected for its size", "program": "Our DFT code for the hybrid's energies, with VASP 6.6.1 for the search and the defect's orbitals, our DFT code for the band gap and the permittivities, and pydefect 0.10.1 for the correction", "known_error": "This sort of defect wasn't checked systematically, but donors' levels deeper than 0.1 eV were 0.4 eV from measured ones on average, and anion vacancies' 0.2 eV. Those checks against measurement, and any on this hybrid's levels in the notes, took its energies from VASP, and weren't repeated with our DFT code's, which are used here."}, "notes": ["Charges from +1 to −1 were calculated, in a supercell of 60 atoms whose images lie 9.7 Å apart. There, at one mean-value k-point, away from Γ, VASP relaxed ten defect structures with PBEsol, and then, with r²SCAN, the best at each charge that the defect held. A relaxation stops, often at its first step in the second functional, once it is predicted to gain under 4 meV more in the first or 8 meV in the second, and that gain is counted. One that runs out of steps may have up to 50 meV left. The size correction (after Kumagai and Oba) uses a static permittivity of 12.0 to 17.4 by axis.", "Only its likeliest places were calculated, so a lower one may have been missed. Only the nearest neighbours are listed, so longer bonds may be left out.", "The remaining notes are on the crystal's structure and ground state.", "A real form can lie above another if it is made at high pressure or temperature. DFT can also misrank two forms, as r²SCAN puts rutile above anatase, and hcp Co above bcc.", "In our tests on thirteen oxides of pentavalent V, the gap in r²SCAN was from 13% narrower than the measured one to 30% wider, and more often wider."], "caution": "Some of these results are doubtful; see the notes after them.", "values": {"host_band_gap_eV": 5.71, "stable_charges": [1, 0], "transition_levels": [{"charges": "+1/0", "above_valence_band_eV": 2.9, "below_conduction_band_eV": 2.82}]}, "structure": {"origin_choice": 2, "cell": {"a": 5.028, "c": 11.203}, "sites": [["Y", "4a", 0, 0.25, 0.125], ["V", "4b", 0, 0.25, 0.625], ["O", "16f", 0.1446, 0.0034, 0.2946]], "relaxed_in": "r²SCAN", "starting_structure": "a calculated one from the Materials Project"}, "ground_state": {"method": "r²SCAN", "program": "our DFT code", "energy_above_hull_meV_per_atom": 24, "magnetic_order": "none"}, "notes_on_the_results": {"notes": ["VASP then ran DD-RSH-CAM on three of the defect's structures and on the perfect cell, with the atoms held. Those are the states that were stable in r²SCAN or might become so, and the hybrid hasn't tested any other charge. The valence-band top is the perfect cell's highest level, moved by r²SCAN's step from its k-point to the true top, and the gap of 5.7 eV is DD-RSH-CAM's by our DFT code. DD-RSH-CAM's share of exact exchange falls from 100% at short range to 22% at long range, which is the inverse of the crystal's electronic permittivity, and is half way between at 0.3 Å. Where a band edge is made of d levels whose shell isn't full, DD-RSH-CAM's gap can be far too wide: by 1 to 3 eV in the monoxides from MnO to NiO (Liu et al., 2020, J. Phys.: Condens. Matter 32, 015502). In our tests it is 0.7 eV too wide in TiO₂, whose shell is empty, and in LiCoO₂, whose cobalt has no moment, it is 6.5 eV where HSE06 gives 4.2. Our DFT code then ran each of VASP's DD-RSH-CAM supercells again, with its own PAW files, starting from VASP's spins, and sought no other spin. The hybrid's energies and forces, the potentials for its size corrections and the perfect cell's levels are all our DFT code's. VASP's runs give only the shapes and heights of the defect's orbitals, which decide whether a state counts, and the atoms' shares of the spin.", "As the Fermi level rises through the gap, the defect's charge goes from +1 to 0. (+1/0) lies 2.90 eV above the valence-band top and 2.82 eV below the conduction-band bottom. No negative state was found to be stable in the gap.", "Counting from the valence-band top, the study from r²SCAN's energies, in HSE06's gap of 4.4 eV, has (+1/0) at 3.11 eV. That puts (+1/0) 1.29 eV below HSE06's conduction-band bottom.", "At a charge of +1, it has 1 O at 1.04 Å. At a charge of 0, with one unpaired electron and 95% of the atoms' spin on one V, it has 1 O at 1.00 Å.", "At a charge of 0, DD-RSH-CAM leaves a force of 1.1 eV/Å, net of any in the perfect cell, on an atom, so that state might gain up to some tenths of an eV by relaxing.", "The remaining notes are on the crystal's structure and ground state.", "The crystal lies 24 meV per atom above another structure of this formula, a measured one (COD 9009764) in space group I4_1/amd."]}, "run_times": {"this_property": ["Our DFT code, r²SCAN DFPT permittivity and Born charges with their ground state (12 atoms, 75 k-points, further k-points of its own for the field's response): 6 s on 16 vCPUs (AMD EPYC).", "Our DFT code, RPA@r²SCAN dielectric matrix at one q-point with its ground state (12 atoms, 9 k-points, 1,271 empty bands, 150 eV screening cutoff): 18 s on 16 vCPUs (AMD EPYC).", "Our DFT code, DD-RSH-CAM single point (12 atoms, 32 k-points): 17 s on 16 vCPUs (AMD EPYC).", "Our DFT code, DD-RSH-CAM's screened stand-in single point with band energies (12 atoms, 32 k-points, bands at 2 k-points): 28 s on 16 vCPUs (AMD EPYC).", "Our DFT code, r²SCAN single point (12 atoms, 75 k-points): 4 s on 4 vCPUs (Intel Xeon 6975P-C).", "Our DFT code, HSE06 single point with band energies (12 atoms, 32 k-points, bands at 2 k-points): 19 s on 16 vCPUs (Intel Xeon).", "Our DFT code, r²SCAN single point with band energies (12 atoms, 128 k-points, bands at 4 k-points): 6 s on 4 vCPUs (AMD EPYC).", "Our DFT code, r²SCAN DFPT Γ-point phonons, permittivity and Born charges with their ground state (12 atoms, 75 k-points, further k-points of its own for the field's response): 27 s on 4 vCPUs (Intel Xeon 6975P-C).", "pydefect, finite-size charge corrections, 14 runs: 2 to 4 s each on 4 vCPUs (AMD EPYC), summing to 37 s.", "Our DFT code, DD-RSH-CAM single point of a supercell, 4 runs (1 k-point): from 2.5 min (60 atoms) to 18 min (61 atoms, spin-polarised) on 4 vCPUs (Intel Xeon), summing to 27 min.", "Its runs, timed or not, include those on the perfect crystal, and the semilocal search for the defect's structures."]}}